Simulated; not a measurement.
{"material": "amorphous SiO₂/largely crystalline HfO₂ with an oxide layer of 75% Ta and 25% Ga", "family": "dipole layers between amorphous silica and largely crystalline hafnia", "design": {"dopant": "Ga", "codopant": "Ta", "share": 75}, "added_cations_1e14_per_cm2": {"Ga": 1.81, "Ta": 5.44}, "method": "Learned potentials made this structure. NEP89 quenched the two films, and PET-MAD relaxed them, and then, with every mass set to 25 u, melted the middle of the stack at 5000 K, held it at 3200 K for 4.5 ps, cooled it to 1400 K in 9 ps and then to 100 K, and relaxed it. r²SCAN at 500 eV (PAW, Γ point, dipole correction) then relaxed it for up to 12 steps, towards 0.12 eV/Å. Atoms tagged 0 stayed where the potentials put them, and those tagged 2 moved as one body. The undoped stacks' and crystalline oxides' values were calculated beforehand in the DFT code, with the same PAW files. A threshold shift is the vacuum step of a blank, which is the same stack with a layer of HfO₂, less this stack's.", "check_against_measurements": "This method missed its check: for six elements, differences between mean shifts were 0.32 V off, where 0.25 was allowed and predicting no change gives 0.44. That supports a large change's direction, and not its size. The other quantities are unchecked. No measured shift was compared for Ga.", "limits": "There is no silicon channel, gate metal or fixed charge, and the layer was put at the interface by hand. The potentials have no explicit long-range electrostatics. PET-MAD's energies favour large dipoles more than r²SCAN's do, so it probably exaggerates differences between layers. The slab's free faces can set its gap. The melt's height is fixed by an assumed volume for each oxide, which the added thickness mostly repeats.", "note": "This is one small glass. Its step scatters from glass to glass by 0.6 to 1.2 V, depending on the layer, so only the mean of many is a prediction. A state's shares are as the DFT code divides it among the atoms, and another division would give other shares.", "zero_of_the_shifts": "The blank only adds HfO₂ to HfO₂, which should shift nothing, yet its vacuum step lies 0.26 ± 0.05 V from that of the stack with no layer, for an unknown cause. So the zero of these shifts is unsure by about that much, and those from the blank were mostly more negative than the measured ones. This layer's mean shift is negative from the blank and positive from the stack with no layer, so the calculation doesn't show which way it moves a threshold.", "threshold_shift_of_all_cells_V": {"mean": -0.124, "standard_error": 0.075, "cells": 127, "mean_from_the_stack_with_no_layer": 0.145}, "r2SCAN": {"vacuum_step_hafnia_less_silica_eV": -1.627, "slab_gap_eV": 3.678, "highest_filled_state_shares": {"O": 0.95, "Si": 0.01, "Hf": 0.01, "Ga": 0.01, "Ta": 0.03}, "lowest_empty_state_shares": {"O": 0.34, "Si": 0.01, "Hf": 0.1, "Ga": 0.01, "Ta": 0.55}, "threshold_shift_V": 0.601, "largest_force_left_eV_per_angstrom": 0.113, "dopants": {"Ga": {"effective_coordination_number": 4.31, "oxygen_bond_angstrom": 1.885, "share_of_its_oxygens_on_Si": 0.22, "share_of_its_oxygens_on_Hf": 0.56}, "Ta": {"effective_coordination_number": 5.11, "oxygen_bond_angstrom": 1.947, "share_of_its_oxygens_on_Si": 0.31, "share_of_its_oxygens_on_Hf": 0.5}}, "Si_O_Si_bridges": 43, "oxygens_on_one_Si": 10, "O_O_bonds": 0}, "structure_from_the_learned_potentials": {"cell_angstrom": [10.5, 10.5, 29.0], "elements": "O Si O Si O O O O O O Si O Si O O O O Si O Si O O O Si O O Si O O O O Si Si Si O O Si O Si O O O O O O O Si Si Si O Si O Si Si O Si O O O O Si O Si Si O O O O O O Si O O Hf O O O O O O O Hf O O Hf O O Hf Hf Hf Hf O O O O O Hf O O O O O Hf O Hf Hf Hf O Hf O Hf Hf O O O Hf O Hf Hf O O O O Hf O O O O O O Hf O O Hf O O Hf O O Hf Hf O O O O O O O O Ga O Ta O Ta O O Ga O O O O O O Ta Ta O Ta O O Ta", "tags": "10001100010110110101101110011001111100011100111000100111100001000000010011211212221112221112221121211221212112211211211221221222211222112112221111111111111111111111111111", "positions_angstrom": [[3.441, 0.293, 14.546], [8.499, 0.38, 6.26], [6.005, 5.307, 7.852], [9.253, 5.872, 6.795], [7.952, 4.942, 12.166], [7.048, 3.927, 9.744], [2.183, 1.842, 8.04], [8.112, 10.235, 7.703], [0.698, 2.908, 6.12], [5.325, 9.113, 14.028], [9.8, 2.844, 6.967], [7.678, 6.514, 10.135], [0.936, 1.614, 9.139], [5.594, 0.103, 7.233], [1.861, 5.025, 10.333], [8.812, 0.454, 10.925], [1.512, 9.627, 7.709], [6.779, 9.112, 13.291], [10.091, 1.973, 8.304], [8.165, 7.748, 9.18], [4.403, 4.174, 9.678], [7.318, 10.379, 5.248], [6.498, 0.812, 9.72], [3.456, 5.012, 10.75], [6.601, 9.643, 11.743], [7.854, 5.862, 5.962], [1.434, 7.113, 5.945], [3.619, 9.116, 12.124], [2.785, 8.5, 9.672], [1.994, 0.681, 5.68], [9.397, 4.352, 7.333], [9.988, 9.884, 10.639], [3.747, 9.389, 13.768], [0.563, 4.14, 10.799], [0.035, 9.258, 12.046], [5.025, 6.209, 13.602], [5.011, 2.874, 6.045], [5.503, 6.865, 5.744], [4.252, 7.87, 5.752], [6.837, 8.72, 8.923], [1.828, 7.312, 11.915], [0.682, 0.186, 9.882], [9.069, 6.907, 8.058], [4.816, 9.271, 5.036], [9.354, 8.634, 9.85], [4.018, 6.557, 10.811], [8.076, 4.98, 10.511], [2.5, 8.381, 8.101], [2.096, 2.129, 6.436], [8.59, 2.023, 6.237], [3.127, 7.891, 11.141], [5.71, 4.23, 5.464], [5.738, 3.947, 8.728], [7.61, 1.382, 13.855], [5.518, 3.775, 14.121], [7.216, 0.532, 11.183], [9.636, 4.627, 10.146], [1.685, 7.072, 7.565], [0.053, 6.23, 5.827], [9.991, 10.393, 5.954], [1.025, 9.971, 6.179], [3.44, 4.403, 12.259], [6.66, 10.376, 8.415], [6.28, 5.552, 6.251], [3.852, 8.416, 7.219], [5.303, 1.534, 5.163], [3.381, 3.003, 6.011], [5.571, 2.79, 7.589], [1.128, 8.597, 5.35], [1.03, 2.659, 10.352], [5.718, 0.02, 5.61], [2.946, 6.941, 5.26], [1.172, 5.216, 20.272], [9.753, 6.538, 19.916], [6.406, 9.146, 22.144], [3.132, 8.453, 19.179], [6.352, 0.189, 18.271], [6.404, 3.899, 22.145], [6.496, 4.37, 18.169], [8.156, 3.573, 23.956], [8.156, 8.824, 23.957], [4.654, 5.013, 22.439], [4.196, 8.421, 16.601], [1.217, 8.536, 17.124], [9.961, 1.237, 19.778], [9.905, 9.147, 22.14], [1.162, 1.131, 23.904], [8.155, 10.262, 22.43], [3.104, 1.628, 15.999], [2.97, 1.528, 19.728], [4.409, 4.294, 18.165], [9.908, 1.172, 21.949], [4.656, 1.131, 23.903], [2.902, 3.9, 22.146], [3.116, 0.486, 17.992], [1.118, 2.555, 19.976], [4.656, 10.261, 22.431], [4.602, 0.116, 20.26], [1.153, 3.571, 23.964], [5.959, 8.153, 18.878], [8.455, 7.878, 20.135], [6.405, 6.423, 21.954], [2.904, 7.677, 23.535], [8.103, 2.445, 19.594], [2.904, 2.424, 23.531], [2.662, 7.316, 16.324], [9.905, 2.426, 23.532], [2.71, 3.09, 18.038], [7.662, 9.051, 18.828], [1.151, 8.824, 23.958], [1.155, 5.011, 22.438], [1.075, 4.084, 18.602], [4.84, 4.996, 16.277], [2.908, 1.177, 21.943], [2.531, 5.782, 17.956], [2.764, 6.633, 19.882], [4.651, 3.571, 23.959], [4.633, 9.44, 18.254], [9.93, 9.475, 16.501], [9.908, 3.896, 22.144], [8.148, 1.134, 23.901], [1.328, 0.068, 20.271], [1.161, 6.383, 23.907], [1.154, 10.263, 22.43], [7.498, 7.694, 13.336], [2.91, 6.427, 21.951], [2.904, 9.151, 22.149], [9.905, 6.423, 21.954], [8.157, 6.383, 23.909], [8.122, 3.34, 16.642], [6.289, 1.367, 19.869], [6.403, 1.173, 21.945], [4.656, 8.82, 23.957], [6.406, 7.675, 23.536], [10.428, 9.001, 14.683], [10.06, 2.738, 18.042], [9.905, 7.679, 23.533], [4.274, 5.317, 19.96], [10.407, 4.095, 15.285], [6.403, 2.426, 23.529], [8.157, 5.013, 22.436], [4.655, 6.38, 23.913], [9.839, 5.284, 18.215], [8.989, 2.314, 14.104], [10.175, 10.24, 18.467], [8.942, 0.695, 16.269], [8.339, 4.999, 20.244], [6.645, 1.803, 15.053], [7.775, 10.258, 13.937], [6.8, 6.021, 13.413], [2.516, 5.911, 14.945], [3.827, 4.785, 14.098], [0.874, 7.692, 19.833], [8.287, 4.031, 18.544], [7.044, 1.679, 12.33], [1.028, 1.519, 16.059], [1.34, 9.23, 18.932], [8.555, 8.345, 17.211], [2.482, 8.412, 14.332], [0.202, 4.102, 12.388], [4.739, 2.642, 19.621], [3.012, 3.201, 14.914], [4.934, 2.524, 16.82], [9.818, 2.296, 15.978], [0.7, 8.018, 13.298], [8.14, 0.076, 20.287], [9.5, 4.676, 13.769], [7.781, 5.011, 14.68], [10.181, 6.449, 13.631], [6.242, 3.542, 15.819]]}, "structure_after_r2SCAN": {"cell_angstrom": [10.5, 10.5, 29.0], "elements": "O Si O Si O O O O O O Si O Si O O O O Si O Si O O O Si O O Si O O O O Si Si Si O O Si O Si O O O O O O O Si Si Si O Si O Si Si O Si O O O O Si O Si Si O O O O O O Si O O Hf O O O O O O O Hf O O Hf O O Hf Hf Hf Hf O O O O O Hf O O O O O Hf O Hf Hf Hf O Hf O Hf Hf O O O Hf O Hf Hf O O O O Hf O O O O O O Hf O O Hf O O Hf O O Hf Hf O O O O O O O O Ga O Ta O Ta O O Ga O O O O O O Ta Ta O Ta O O Ta", "tags": "10001100010110110101101110011001111100011100111000100111100001000000010011211212221112221112221121211221212112211211211221221222211222112112221111111111111111111111111111", "positions_angstrom": [[3.567, 0.237, 14.426], [8.499, 0.38, 6.26], [6.005, 5.307, 7.852], [9.253, 5.872, 6.795], [8.027, 4.913, 12.123], [7.051, 3.93, 9.735], [2.183, 1.842, 8.04], [8.112, 10.235, 7.703], [0.698, 2.908, 6.12], [5.44, 9.052, 13.949], [9.8, 2.844, 6.967], [7.694, 6.512, 10.131], [0.944, 1.615, 9.127], [5.594, 0.103, 7.233], [1.868, 5.027, 10.207], [8.875, 0.434, 10.894], [1.512, 9.627, 7.709], [6.876, 9.068, 13.188], [10.091, 1.973, 8.304], [8.16, 7.748, 9.167], [4.385, 4.12, 9.622], [7.318, 10.379, 5.248], [6.53, 0.837, 9.694], [3.453, 4.996, 10.646], [6.658, 9.617, 11.656], [7.854, 5.862, 5.962], [1.434, 7.113, 5.945], [3.736, 9.053, 12.041], [2.787, 8.503, 9.662], [1.994, 0.681, 5.68], [9.397, 4.352, 7.333], [10.039, 9.858, 10.582], [3.864, 9.322, 13.677], [0.583, 4.152, 10.72], [0.151, 9.182, 11.93], [5.083, 6.196, 13.455], [5.011, 2.874, 6.045], [5.503, 6.865, 5.744], [4.252, 7.87, 5.752], [6.832, 8.721, 8.922], [1.939, 7.218, 11.864], [0.726, 0.18, 9.853], [9.069, 6.907, 8.058], [4.816, 9.271, 5.036], [9.364, 8.631, 9.802], [4.074, 6.517, 10.671], [8.102, 4.973, 10.468], [2.5, 8.381, 8.101], [2.096, 2.129, 6.436], [8.59, 2.023, 6.237], [3.21, 7.842, 11.074], [5.71, 4.23, 5.464], [5.738, 3.947, 8.728], [7.699, 1.338, 13.74], [5.637, 3.763, 13.919], [7.275, 0.512, 11.12], [9.654, 4.624, 10.078], [1.685, 7.072, 7.565], [0.053, 6.23, 5.827], [9.991, 10.393, 5.954], [1.025, 9.971, 6.179], [3.44, 4.384, 12.146], [6.66, 10.376, 8.415], [6.28, 5.552, 6.251], [3.852, 8.416, 7.219], [5.303, 1.534, 5.163], [3.381, 3.003, 6.011], [5.571, 2.79, 7.589], [1.128, 8.597, 5.35], [1.03, 2.652, 10.345], [5.718, 0.02, 5.61], [2.946, 6.941, 5.26], [1.285, 5.098, 20.038], [9.875, 6.429, 19.684], [6.519, 9.023, 21.903], [3.246, 8.333, 18.955], [6.45, 0.069, 18.032], [6.517, 3.776, 21.904], [6.613, 4.361, 17.911], [8.27, 3.45, 23.715], [8.269, 8.701, 23.716], [4.767, 4.89, 22.198], [4.308, 8.293, 16.394], [1.295, 8.424, 16.935], [10.048, 1.139, 19.553], [10.018, 9.024, 21.9], [1.276, 1.008, 23.663], [8.268, 10.139, 22.19], [3.226, 1.588, 15.848], [3.082, 1.424, 19.514], [4.522, 4.2, 17.95], [10.021, 1.05, 21.709], [4.77, 1.008, 23.662], [3.016, 3.777, 21.905], [3.217, 0.374, 17.779], [1.225, 2.443, 19.751], [4.77, 10.138, 22.191], [4.712, -0.003, 20.027], [1.266, 3.448, 23.723], [6.052, 8.035, 18.668], [8.566, 7.754, 19.877], [6.518, 6.3, 21.713], [3.018, 7.554, 23.294], [8.178, 2.342, 19.35], [3.018, 2.301, 23.29], [2.749, 7.229, 16.155], [10.019, 2.304, 23.291], [2.82, 2.976, 17.822], [7.754, 8.93, 18.591], [1.264, 8.701, 23.717], [1.268, 4.888, 22.197], [1.18, 3.964, 18.374], [4.901, 4.946, 16.063], [3.021, 1.054, 21.702], [2.636, 5.666, 17.745], [2.873, 6.513, 19.657], [4.764, 3.448, 23.718], [4.745, 9.326, 18.025], [10.008, 9.404, 16.321], [10.022, 3.773, 21.904], [8.261, 1.011, 23.66], [1.446, -0.045, 20.04], [1.274, 6.26, 23.666], [1.267, 10.14, 22.189], [7.598, 7.651, 13.219], [3.023, 6.304, 21.71], [3.017, 9.028, 21.908], [10.018, 6.3, 21.713], [8.27, 6.26, 23.668], [8.229, 3.246, 16.447], [6.393, 1.245, 19.631], [6.517, 1.05, 21.704], [4.77, 8.698, 23.716], [6.519, 7.552, 23.295], [10.59, 9.066, 14.516], [10.148, 2.634, 17.851], [10.019, 7.556, 23.292], [4.386, 5.195, 19.753], [10.482, 4.056, 15.193], [6.516, 2.303, 23.288], [8.27, 4.89, 22.195], [4.769, 6.257, 23.672], [9.948, 5.182, 17.983], [9.084, 2.261, 13.952], [10.271, 10.131, 18.271], [9.027, 0.631, 16.124], [8.468, 4.884, 20.025], [6.718, 1.762, 14.919], [7.877, 10.217, 13.821], [6.861, 5.997, 13.321], [2.549, 5.858, 14.753], [3.904, 4.754, 13.958], [0.993, 7.581, 19.624], [8.384, 3.941, 18.316], [7.091, 1.661, 12.25], [1.152, 1.472, 15.863], [1.458, 9.12, 18.718], [8.608, 8.258, 16.943], [2.592, 8.36, 14.226], [0.263, 4.157, 12.316], [4.856, 2.526, 19.394], [3.134, 3.147, 14.742], [5.053, 2.499, 16.647], [9.933, 2.21, 15.796], [0.804, 7.967, 13.199], [8.239, -0.039, 20.044], [9.566, 4.678, 13.7], [7.824, 4.994, 14.62], [10.221, 6.452, 13.606], [6.364, 3.53, 15.611]]}, "run_times": ["melt and quench of 2 cells with the learned potential PET-MAD, 64 runs (170 atoms): 2,412 to 5,219 s each on 4 vCPUs (AMD EPYC, Intel Xeon).", "r²SCAN relaxation, 128 runs (170 atoms): 120 to 754 s each on 16 vCPUs (AMD EPYC, Intel Xeon).", "HSE06 single point, 4 runs (170 atoms): 473 to 785 s each on 16 vCPUs (AMD EPYC, Intel Xeon)."]}